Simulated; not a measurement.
{"formula": "GeAs4Se8", "space_group": "F-43m", "property": "vacancy", "of": {"defect": "Se vacancy", "site": ["Se", "16e", 0.1243, 0.1243, 0.1243], "charge": 0}, "method": {"name": "r²SCAN+rVV10 supercell, relaxed in a fixed cell", "program": "dft", "known_error": "In 25 pure metals the vacancy's energy was 0.3 eV from the measured one on average and up to 1.1 eV off, and five vacancies other than O's in compounds with a gap were 0.2 to 1.1 eV too low; no alloy or metallic compound was checked, and of magnetic compounds only two oxides, whose O vacancies were 0.3 and 0.9 eV too high."}, "notes": ["It is in a supercell of 65 atoms that repeats every 11.0 Å.", "In the compound the chemical potential of Se is at most its element's, and wherever it is lower, the vacancy costs less by as much.", "Only the neutral defect was calculated, though in a crystal with a gap a charged one may cost less.", "An element's sites are numbered in the order in which the structure lists them."], "caution": "The crystal's structure or ground state is in some doubt; see the notes after the results.", "structure": {"cell": {"a": 10.975}, "sites": [["Ge", "4a", 0, 0, 0], ["As", "16e", 0.3858, 0.3858, 0.3858], ["Se", "16e", 0.1243, 0.1243, 0.1243], ["Se", "16e", 0.6191, 0.6191, 0.6191]], "relaxed_in": "r²SCAN+rVV10", "starting_structure": "a calculated one from the Open Quantum Materials Database"}, "values": {"formation_energy_with_its_atom_put_in_its_element_eV": 0.83, "the_same_with_no_atom_moved_eV": 1.72, "element_as": "trigonal Se (space group P3_121)", "change_of_net_moment_muB": 0.0}, "ground_state": {"method": "r²SCAN+rVV10", "program": "dft", "energy_above_hull_meV_per_atom": 47, "magnetic_order": "none"}, "notes_on_the_results": {"notes": ["Of the sites that DFT relaxed, the cheapest is Se1.", "Relaxing moves the nearest atom, Ge, by 0.78 Å inwards.", "The crystal's gap in r²SCAN+rVV10 is 0.55 eV, and the vacancy leaves no level deep in it, and no free electrons or holes. Its filled levels lie in the valence band or near it, so any electrons that it frees lie that low, which doesn't rule out a deep donor.", "One As lies 8.9 Å away, about as far as the supercell reaches, yet its bond to one Se, which is 6.7 Å from the defect, goes from 2.87 to 2.71 Å. So the distortion may be that of the defect and its copies together, and a lone one's may differ. A learned potential (PET-OMat) gave DFT its first guesses. It also pushed the atoms around this vacancy to look for other minima, and the lowest that it reached in that way led DFT to a higher form. From the undistorted crystal, DFT reached the same energy. Also relaxed: Se1 from a pushed guess, 0.21 eV higher (its largest move is Ge's 2.10 Å and its shortest new contact is As–Se at 2.45 Å); Se2 from its first guess, 0.39 eV higher (its largest move is As's 0.45 Å and its shortest new contact is As–Se at 2.45 Å); Se2 from a pushed guess, 0.43 eV higher (its largest move is As's 0.45 Å and its shortest new contact is As–Se at 2.47 Å).", "The remaining notes are on the crystal's structure and ground state.", "At its size, the gap in r²SCAN+rVV10 is typically 20 to 40% too narrow, by our tests, and can be under half the real one."]}, "run_times": {"this_property": ["The learned potential PET-OMat, relaxations of a supercell with a vacancy (64 atoms, 2 defect positions): 56 s on 16 vCPUs (AMD EPYC).", "r²SCAN+rVV10 relaxation in a fixed cell, 7 runs (3×3×3 k-mesh): from 4.5 min (65 atoms, 8 steps) to 11 min (64 atoms, 17 steps) on 16 vCPUs (AMD EPYC), summing to 46 min.", "r²SCAN+rVV10 single point, 15 runs (64 atoms): from 1.7 min (3×3×3 k-mesh) to 3.6 min (3×3×3 k-mesh, spin-polarised) on 16 vCPUs (AMD EPYC), summing to 44 min.", "r²SCAN+rVV10 single point, 2 runs (13 atoms): 22 s (135 k-points) and 34 s (225 k-points) on 4 vCPUs (AMD EPYC).", "Together these used 24 vCPU-hours.", "Its runs, timed or not, include those on the perfect crystal, but not any shared ones behind its element's energy."]}}